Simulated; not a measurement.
{"step": "H2* → 2 H*", "covered_by": "(EtCp)*, 4 in the cell, or 2.2 a nm²", "abbreviations": {"EtCp": "ethylcyclopentadienyl, C7H9"}, "face": "Rh(211)", "about": "Part of a network of reactions for the thermal atomic layer deposition of Rh on itself. The slab was cut from the crystal at rev-vdW-DF2's lattice (a = 3.811 Å), and is 8.4 Å thick, with its lowest 50% of atoms held. It has (111) terraces three atoms wide, between (100) steps. In rev-vdW-DF2's tests of this slab with Cl, CO and an adatom, a finer k-mesh than the energies' moved an energy of adsorption by up to 0.02 eV (1.3%), a wider cell (where the site was the same) by 0.006 eV (0.4%), and more held layers by 0.03 eV (1.7%), where the percentages are of those energies' mean size. The clean slab has no moment in rev-vdW-DF2, but r²SCAN+rVV10 has a magnetic state that is 2 meV an atom lower, which isn't used.", "method": "Plane-wave PAW DFT in our DFT code. rev-vdW-DF2 made the structures and vibrations, from starts that learned potentials proposed, and r²SCAN+rVV10, optB88-vdW and RPBE are single points on those structures. optB88-vdW is close kin to rev-vdW-DF2, so their agreement shows little. RPBE has no dispersion, so it binds large fragments too weakly, to the slab and to each other. A star marks what is adsorbed. Energies are electronic, with no zero-point energy unless they say so. PET-MAD ran with D3 dispersion. The slab is Rh120, with its lowest 60 atoms held, in a cell of 1.78 nm² by 27.5 Å, with a dipole correction. Its k-mesh is 2×2 shifted for structures and 2×2 shifted for energies, which are extrapolated from a Gaussian smearing of 0.2 eV. Each energy had a search for lower electronic states. rev-vdW-DF2's also tested for a magnet, and the other methods have spin only where it found one. In a bond or a structure the slab's atoms are marked (s) and the layer's (l), and z is from the slab's highest atom under the layer alone. Atoms count as bonded within 1.22 times the sum of their covalent radii plus 0.1 Å, and hollows of different stacking aren't told apart. Wavenumbers are with the slab held still, so by the reduced mass the stretch of a bond to one of its atoms is too low, by up to about half where that atom is much the lighter. The layer is held still too, so the stretch of a heavy atom's bond to one of its light atoms can be several times too low. The layer's copies are spectators, and whatever the equation names is added to them. Every structure has that same count, which stay whole on the slab but are arranged anew, and its energy is taken against the layer alone, as its own search arranged it, which needn't be the lowest way. What is added can squeeze the spectators into the rest of a small cell, which can cost more than on a wide face at this coverage. Only a metal atom that is added, bare or in a complex, may bond to spectators, and not if one of its ligands is their like. Any other bond to one counts as another species, and so as another step. Whether such a layer would form, or last at a process's temperature, isn't tested here. Each reactant and product is at its lowest found, in a cell of its own with the whole layer. But H2* was sought by landing the free molecule, so a lower form may lie behind a barrier. A path may pass through such a form, and the values still count from the given one.", "the_layer_alone_in_rev-vdW-DF2": {"copies_by_their_bonds": {"C to 1 Rh (×5)": 4}}, "search": "The learned potential PET-MAD began 18 scans and 40 guesses with the bonds half made, tried tops in 64 further arrangements of the spectators, and refined the lowest. DFT tried 3 of its lowest paths, and a lower one may exist. Moves between sites, of the spectators too, are taken to be faster than the step.", "known_errors": ["Against 15 barriers of small molecules on Ru, Rh, Ir and NiAl, derived from measurements (three are those of functionals that match molecular beams, one of them RPBE), the mean absolute error was 0.41 eV (46% of the mean size) in rev-vdW-DF2, 0.50 (55%) in r²SCAN+rVV10, 0.35 (39%) in optB88-vdW and 0.16 (18%) in RPBE. On average rev-vdW-DF2 put the 7 from the gas 0.56 eV (77%) too low, the 5 splittings on the surface 0.29 eV (31%) too low and the 3 recombinations 0.28 eV (22%) too high. In rev-vdW-DF2, 29 differences between them of over 0.2 eV (0.87 on average) were 58% off, and 86% had the right sign. So rev-vdW-DF2 missed our pass mark (0.2 eV and 25%, with differences under 50% off and 85% right in sign). RPBE met it. Trends between faces are barely tested. No measured case had a halogen, a precursor or a large ligand, or was on Mo or a silicide.", "That check is of clean faces. Among spectators only two values were checked, water's binding among O on Ru and CO's barrier to burning among O on Rh (with 0.44 of a layer, against the measured 0.5), and the mean absolute error was 0.18 eV (20% of the mean size) in rev-vdW-DF2, 0.33 (37%) in r²SCAN+rVV10, 0.18 (21%) in optB88-vdW and 0.27 (30%) in RPBE. These are too few for a pass.", "A lower arrangement may exist. A fragment that is no step's reactant has seldom had such a start.", "Of 161 random states and tops on covered faces, a search twice as long from another seed found one lower by over 0.1 eV for 29 (18%), by 1.12 eV at most, and only a higher one for 25. It found one for 1 of the 2 that had none.", "In 14 random cases with no spin in the narrower cells, VASP's r²SCAN+rVV10 gave the saddles' heights over their two ends within 0.008 eV of this program's on average (1.0% of their mean size), and 0.04 eV at worst."], "outcome": "The top is a saddle that was converged on DFT's forces, with a negative curvature along its mode. DFT relaxations from its two sides gave the structures before and after it. Those could stop at 0.05 eV/Å, so either may be a shelf and no true minimum.", "top_above_the_reactants_eV": {"covered": {"rev-vdW-DF2": 0.06, "r²SCAN+rVV10": -0.08, "optB88-vdW": 0.11, "RPBE": 0.23, "range": "0.31 eV, 258% of their mean size (0.19 eV without RPBE)"}, "clean": {"rev-vdW-DF2": 0.01, "r²SCAN+rVV10": 0.0, "optB88-vdW": 0.03, "RPBE": 0.02}}, "top_above_the_free_molecule_eV": {"covered": {"rev-vdW-DF2": -0.05, "r²SCAN+rVV10": -0.2, "optB88-vdW": -0.03, "RPBE": 0.31, "range": "0.51 eV, 346% of their mean size (0.17 eV without RPBE)", "signs": "differ, but only by RPBE's"}, "clean": {"rev-vdW-DF2": -0.58, "r²SCAN+rVV10": -0.76, "optB88-vdW": -0.5, "RPBE": -0.36}}, "top_above_the_products_eV": {"covered": {"rev-vdW-DF2": 0.94, "r²SCAN+rVV10": 1.0, "optB88-vdW": 0.85, "RPBE": 0.93, "range": "0.15 eV, 16% of their mean size (0.15 eV without RPBE)"}, "clean": {"rev-vdW-DF2": 0.55, "r²SCAN+rVV10": 0.6, "optB88-vdW": 0.55, "RPBE": 0.5}}, "reaction_energy_eV": {"covered": {"rev-vdW-DF2": -0.88, "r²SCAN+rVV10": -1.08, "optB88-vdW": -0.74, "RPBE": -0.71, "range": "0.37 eV, 43% of their mean size (0.34 eV without RPBE)", "signs": "agree"}, "clean": {"rev-vdW-DF2": -0.54, "r²SCAN+rVV10": -0.6, "optB88-vdW": -0.52, "RPBE": -0.48}}, "rise_of_the_top_from_the_clean_face_eV": {"rev-vdW-DF2": 0.53, "r²SCAN+rVV10": 0.56, "optB88-vdW": 0.46, "RPBE": 0.66, "range": "0.20 eV, 36% of their mean size (0.10 eV without RPBE)", "signs": "agree"}, "entrance": "PET-MAD pressed the molecule through the layer onto the slab and lifted it off in several ways, and DFT relaxed only the highest point of the lowest one or two, with the height of its centre held and springs that keep its bonds from stretching far, which can raise it. A point whose layer then moved by over 0.8 Å is passed over, so the easiest way in may be lower. It lay 6.4 Å from the slab, and at -0.02 eV against the free molecule in rev-vdW-DF2. So no clear barrier over the gas was seen, but the potential may hide one further in. The layer moved by up to 0.6 Å in that relaxation, so a point further in may lie higher.", "rates": {"about": "By transition-state theory, at kT/h over the highest in free energy of the top and the two sides, with no tunnelling, diffusion or count of equivalent paths. Where two fragments meet, a constant is per site, and is to be multiplied by both coverages. The adsorbate's atoms vibrate harmonically on a rigid slab, with imaginary modes and those under 50 cm⁻¹ raised to that, which understates the entropy of what is loosely bound. They leave out the layer's own vibrations and the entropy of its arrangements.", "°C": [200, 300, 400], "forward": {"rev-vdW-DF2_zero_point_change_to_the_top_eV": -0.03, "rev-vdW-DF2_prefactor_over_the_top_at_300_°C_per_s": "5.1e+11", "log10_rate_constant_per_s": {"rev-vdW-DF2": [11.4, 11.4, 11.4], "r²SCAN+rVV10": [12.9, 12.6, 12.5], "optB88-vdW": [10.9, 11.0, 11.0], "RPBE": [9.6, 10.0, 10.2], "range": [3.3, 2.6, 2.3], "range_without_RPBE": [2.0, 1.6, 1.5]}}, "backward": {"rev-vdW-DF2_zero_point_change_to_the_top_eV": -0.04, "rev-vdW-DF2_prefactor_over_the_top_at_300_°C_per_s": "2.7e+13", "log10_rate_constant_per_s": {"rev-vdW-DF2": [3.7, 5.5, 6.8], "r²SCAN+rVV10": [3.1, 5.0, 6.3], "optB88-vdW": [4.7, 6.3, 7.5], "RPBE": [3.8, 5.6, 6.8], "range": [1.6, 1.3, 1.2], "range_without_RPBE": [1.6, 1.3, 1.2]}}, "from_the_gas": {"about": "Of an ideal gas that is trapped at every collision, and then either leaves or takes this step, on 15 sites a nm². It assumes a free way to where the path begins, which may be a ready hole in the layer, so the real chance may be orders of magnitude lower.", "collisions_per_site_and_s_at_10_Pa": [57000.0, 52000.0, 48000.0], "log10_chance_per_collision_if_the_way_in_is_free": {"rev-vdW-DF2": [-1.0, -1.1, -1.1], "r²SCAN+rVV10": [-0.1, -0.2, -0.3], "optB88-vdW": [-1.2, -1.2, -1.2], "RPBE": [-4.8, -4.2, -3.7], "range": [4.7, 4.0, 3.4], "range_without_RPBE": [1.1, 1.0, 0.9]}}}, "in_rev-vdW-DF2": {"apart": {"H2*": "it lies clear of the slab", "H*": "H to 2 Rh"}, "along_the_path": {"before": {"eV_against_the_top_on_the_structures_mesh": -0.02, "parting_H1–H2_Å": 0.94, "bonded": "H to 1 Rh (×2)"}, "top": {"eV_against_the_top_on_the_structures_mesh": 0.0, "parting_H1–H2_Å": 1.18, "bonded": "H to 1 Rh (×2)"}, "after": {"eV_against_the_top_on_the_structures_mesh": -0.61, "parting_H1–H2_Å": 3.52, "bonded": "H to 3 Rh; H to 2 Rh"}}, "at_the_top": {"bonds_to_the_slab_Å": {"H1–Rh(s)": [1.61], "H2–Rh(s)": [1.61]}, "bader_charge_e": -0.08, "bader_charges_e": {"H1": -0.05, "H2": -0.04}, "work_function_eV": {"the_layer_alone": 3.75, "with_it": 3.81}, "wavenumbers_cm-1": "646i 236 331 457 1936 1957", "to_the_nearest_spectators_Å": ["H1–H(l) 2.14", "H2–H(l) 2.17", "H2–H(l) 3.10"], "structure_Å": "H1 0.00 0.00 1.50; H2 1.14 0.28 1.41; Rh(s) 0.47 0.12 -0.04; H(l) 0.11 -1.88 2.50; H(l) 1.31 1.99 2.74; H(l) 4.12 -0.47 1.78"}}, "notes": ["H2* is bound differently on the clean face (H to 1 Rh (×2)), so the two faces' values are of unlike states.", "Some of the clean face's values are from a cell of another width.", "Where a top lies below the reactants or the products, the barrier is only the rise to the higher of those."], "doubts": ["Some of these results are doubtful; see the notes after them."], "notes_on_the_results": {"doubts": ["On PET-MAD 24 of 56 starts of H2* broke up, so it may split where it reaches the slab, as most of those starts put it in a ready hole in the layer. Its state is only the lowest that stayed whole.", "On PET-MAD 13 of 40 starts of H2* on the clean face broke up, so it may split as it lands. Its state is only the lowest that stayed whole."]}, "run_times": ["a search for a fragment's layers with the learned potential PET-MAD (280 atoms): 9,642 s on 16 vCPUs (AMD EPYC).", "anneals by molecular dynamics, and relaxations with a learned potential, and not DFT (184 atoms): 124 s on one shared H100.", "relaxations with a learned potential, and not DFT (184 atoms): 2 s on one shared H100.", "rev-vdW-DF2 relaxation of a slab in our DFT code, 5 runs (184 atoms): 559 to 1,043 s each on 16 vCPUs (AMD EPYC).", "rev-vdW-DF2 single point on a slab in our DFT code, with a search for lower electronic states, 4 runs (184 to 186 atoms): 382 to 745 s each on 16 vCPUs (AMD EPYC, Intel Xeon).", "a search for a fragment's poses with the learned potential PET-MAD (122 atoms): 992 s on 16 vCPUs (Intel Xeon).", "a search for a step's saddles with the learned potential PET-MAD, 2 runs (122 to 186 atoms): 2,650 to 2,822 s each on 16 vCPUs (Intel Xeon).", "a search for a fragment's poses among spectators with the learned potential PET-MAD (186 atoms): 1,940 s on 16 vCPUs (AMD EPYC).", "rev-vdW-DF2 search for a saddle and its ends in our DFT code, with the learned potential PET-MAD choosing the steps (186 atoms): 2,716 s on 16 vCPUs (AMD EPYC).", "r²SCAN+rVV10 single point on a slab in our DFT code, with a search for lower electronic states, 2 runs (184 to 186 atoms): 356 to 514 s each on 16 vCPUs (AMD EPYC, Intel Xeon).", "optB88-vdW single point on a slab in our DFT code, with a search for lower electronic states, 2 runs (184 to 186 atoms): 103 to 145 s each on 16 vCPUs (AMD EPYC).", "RPBE single point on a slab in our DFT code, with a search for lower electronic states, 2 runs (184 to 186 atoms): 85 to 121 s each on 16 vCPUs (AMD EPYC).", "rev-vdW-DF2 force constants of an adsorbate by finite differences in our DFT code (186 atoms): 819 s on 16 vCPUs (Intel Xeon)."]}